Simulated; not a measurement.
{"material": "amorphous SiO₂/largely crystalline HfO₂ with an oxide layer of 50% Ga and 50% Tc", "family": "dipole layers between amorphous silica and largely crystalline hafnia", "design": {"dopant": "Ga", "codopant": "Tc", "share": 50}, "added_cations_1e14_per_cm2": {"Ga": 3.63, "Tc": 3.63}, "method": "Learned potentials made this structure. NEP89 quenched the two films, and PET-MAD relaxed them, and then, with every mass set to 25 u, melted the middle of the stack at 5000 K, held it at 3200 K for 4.5 ps, cooled it to 1400 K in 9 ps and then to 100 K, and relaxed it. r²SCAN at 500 eV (PAW, Γ point, dipole correction) then relaxed it for up to 12 steps, towards 0.12 eV/Å. Atoms tagged 0 stayed where the potentials put them, and those tagged 2 moved as one body. The undoped stacks' and crystalline oxides' values were calculated beforehand in the DFT code, with the same PAW files. A threshold shift is the vacuum step of a blank, which is the same stack with a layer of HfO₂, less this stack's. In trials with Tc alone, no chain of bonds joined the silica to the hafnia in 8 of 11 cells. The shift of such a cell is that of two separate faces with the oxide between them, and not of a bonded gate stack.", "check_against_measurements": "This method missed its check: for six elements, differences between mean shifts were 0.32 V off, where 0.25 was allowed and predicting no change gives 0.44. That supports a large change's direction, and not its size. The other quantities are unchecked. No measured shift was compared for Ga. No measured shift was compared for Tc.", "limits": "There is no silicon channel, gate metal or fixed charge, and the layer was put at the interface by hand. The potentials have no explicit long-range electrostatics. PET-MAD's energies favour large dipoles more than r²SCAN's do, so it probably exaggerates differences between layers. The slab's free faces can set its gap. The melt's height is fixed by an assumed volume for each oxide, which the added thickness mostly repeats.", "note": "This is one small glass. Its step scatters from glass to glass by 0.6 to 1.2 V, depending on the layer, so only the mean of many is a prediction. A state's shares are as the DFT code divides it among the atoms, and another division would give other shares.", "zero_of_the_shifts": "The blank only adds HfO₂ to HfO₂, which should shift nothing, yet its vacuum step lies 0.26 ± 0.05 V from that of the stack with no layer, for an unknown cause. So the zero of these shifts is unsure by about that much, and those from the blank were mostly more negative than the measured ones. This layer's mean shift is negative from the blank and positive from the stack with no layer, so the calculation doesn't show which way it moves a threshold.", "threshold_shift_of_all_cells_V": {"mean": -0.066, "standard_error": 0.079, "cells": 108, "mean_from_the_stack_with_no_layer": 0.228}, "r2SCAN": {"vacuum_step_hafnia_less_silica_eV": -1.251, "slab_gap_eV": 1.778, "highest_filled_state_shares": {"Si": 0.01, "O": 0.95, "Hf": 0.01, "Tc": 0.0, "Ga": 0.02}, "lowest_empty_state_shares": {"Si": 0.01, "O": 0.5, "Hf": 0.0, "Tc": 0.49, "Ga": 0.01}, "threshold_shift_V": -0.528, "largest_force_left_eV_per_angstrom": 0.786, "dopants": {"Ga": {"effective_coordination_number": 4.33, "oxygen_bond_angstrom": 1.886, "share_of_its_oxygens_on_Si": 0.2, "share_of_its_oxygens_on_Hf": 0.47}, "Tc": {"effective_coordination_number": 3.9, "oxygen_bond_angstrom": 1.714, "share_of_its_oxygens_on_Si": 0.06, "share_of_its_oxygens_on_Hf": 0.25}}, "Si_O_Si_bridges": 46, "oxygens_on_one_Si": 4, "O_O_bonds": 0}, "structure_from_the_learned_potentials": {"cell_angstrom": [10.5, 10.5, 31.0], "elements": "Si O O Si O O O O O O O O O O Si O O O O Si O Si O Si O O O Si O O Si O Si Si O O O O O Si O O Si Si Si Si Si O O O O O O Si Si O O O Si Si Si Si O O O O O O Si Si O O O O O Hf O O Hf Hf O O O Hf Hf O Hf O Hf O O Hf O O O O O O O O O O Hf Hf O Hf O Hf Hf Hf O O Hf O O O O O O O O Hf O O O O O O Hf O O Hf O Hf Hf O Hf O Hf Hf Hf O O O O O Tc O Tc O O O O O O O Ga O Tc O Tc O O O Ga Ga O O O Ga O O", "tags": "0110000011001011011111110101001001100110111010111110011011000011000001101222211212122212221112222212212111211111211122111211212112221111222121221111111111111111111111111111", "positions_angstrom": [[5.218, 5.362, 8.233], [1.444, 7.137, 12.592], [8.34, 3.812, 9.652], [4.324, 3.213, 6.344], [1.137, 1.319, 6.16], [6.629, 0.207, 6.362], [0.399, 10.289, 8.314], [4.559, 6.758, 7.674], [0.396, 4.556, 9.79], [2.585, 1.786, 12.693], [2.836, 3.386, 5.702], [2.194, 7.564, 6.89], [0.985, 8.488, 10.23], [7.838, 1.337, 8.48], [0.999, 3.084, 9.437], [9.056, 6.369, 10.269], [4.456, 1.588, 6.473], [8.946, 8.995, 9.866], [5.636, 6.165, 12.089], [7.756, 1.233, 12.65], [5.392, 5.249, 9.796], [4.449, 9.737, 9.713], [3.697, 0.138, 10.85], [5.519, 9.937, 13.681], [0.028, 6.51, 5.742], [9.006, 0.57, 13.488], [10.154, 7.907, 7.895], [0.905, 8.479, 11.865], [5.563, 3.87, 5.468], [4.366, 4.037, 7.767], [2.755, 3.182, 11.934], [4.326, 9.26, 6.522], [7.028, 4.199, 6.17], [9.392, 5.045, 9.386], [9.838, 8.285, 12.174], [3.38, 8.829, 8.886], [7.637, 2.713, 6.378], [5.306, 8.595, 10.548], [8.851, 4.652, 19.972], [1.472, 2.885, 6.439], [3.267, 6.009, 11.226], [7.449, 7.87, 11.746], [5.878, 7.76, 11.841], [0.607, 7.782, 6.572], [2.418, 5.903, 12.6], [0.201, 0.11, 6.693], [8.82, 7.82, 11.0], [3.995, 10.44, 13.545], [7.478, 9.702, 18.244], [6.459, 0.225, 12.617], [5.39, 8.378, 13.235], [1.792, 2.91, 8.03], [9.182, 0.542, 6.381], [4.691, 5.206, 11.227], [8.587, 2.182, 9.688], [9.522, 5.233, 7.791], [8.059, 1.604, 11.093], [2.196, 2.871, 10.472], [10.381, 8.952, 9.127], [7.81, 1.194, 6.878], [5.103, 0.162, 6.914], [3.623, 8.076, 7.461], [10.225, 2.067, 9.559], [7.458, 2.489, 13.679], [5.194, 0.178, 8.522], [0.514, 9.245, 5.858], [6.644, 5.122, 7.465], [0.252, 3.848, 5.966], [9.777, 5.136, 6.204], [2.995, 0.256, 12.333], [1.904, 4.367, 12.7], [8.309, 4.967, 5.482], [0.216, 9.839, 21.873], [5.458, 8.473, 23.707], [5.459, 5.754, 23.523], [1.962, 7.009, 25.104], [1.96, 5.755, 23.523], [8.362, 0.889, 16.487], [8.918, 6.089, 21.367], [5.456, 1.753, 25.096], [5.308, 9.97, 19.922], [3.706, 0.46, 25.461], [3.708, 9.86, 21.885], [7.207, 9.591, 23.993], [0.208, 4.346, 24.01], [1.956, 3.228, 23.714], [3.73, 8.734, 20.228], [7.205, 2.9, 25.53], [8.955, 1.753, 25.099], [8.958, 3.232, 23.718], [5.534, 1.025, 17.334], [3.742, 3.379, 20.207], [0.475, 4.188, 18.169], [7.207, 8.155, 25.527], [1.952, 0.505, 23.51], [8.962, 5.759, 23.529], [8.955, 0.506, 23.51], [1.96, 8.475, 23.706], [5.228, 6.26, 16.083], [0.206, 2.9, 25.532], [5.456, 0.502, 23.509], [2.571, 5.962, 16.795], [3.708, 4.343, 24.003], [1.911, 0.839, 21.376], [0.107, 1.883, 21.528], [5.436, 6.082, 21.392], [3.71, 8.157, 25.525], [1.938, 5.975, 21.391], [7.132, 3.46, 20.208], [0.047, 3.319, 19.903], [8.918, 7.588, 19.845], [3.6, 7.199, 21.527], [5.459, 7.007, 25.106], [7.171, 7.169, 21.579], [0.236, 7.159, 21.589], [0.325, 4.585, 21.646], [7.205, 0.459, 25.466], [3.711, 5.712, 25.478], [8.742, 2.11, 19.601], [8.41, 8.434, 15.989], [2.227, 2.874, 16.348], [3.709, 9.592, 23.989], [7.185, 4.67, 21.902], [5.467, 2.202, 19.891], [7.209, 5.712, 25.483], [3.678, 4.628, 21.897], [8.959, 8.478, 23.715], [0.595, 8.254, 15.21], [8.93, 0.824, 21.464], [5.458, 3.227, 23.711], [0.216, 5.712, 25.486], [1.955, 1.753, 25.097], [0.16, 1.551, 18.034], [5.451, 0.825, 21.406], [7.099, 8.662, 20.05], [7.227, 1.959, 21.667], [0.21, 9.593, 23.991], [0.203, 0.458, 25.466], [8.961, 7.01, 25.111], [0.2, 8.644, 20.156], [7.208, 4.346, 24.008], [7.234, 9.872, 21.73], [3.706, 2.901, 25.527], [0.213, 8.156, 25.525], [0.008, 9.183, 17.787], [9.285, 10.164, 19.851], [0.755, 2.095, 16.432], [5.477, 4.715, 19.981], [5.479, 2.73, 17.288], [3.335, 6.104, 13.973], [5.42, 3.163, 15.672], [1.653, 7.279, 19.406], [1.702, 9.77, 12.4], [6.937, 3.422, 17.971], [3.551, 8.343, 15.836], [10.274, 6.534, 17.162], [8.886, 0.667, 18.314], [4.044, 3.391, 18.035], [10.047, 8.106, 16.511], [1.954, 2.366, 19.957], [3.677, 6.691, 15.656], [1.998, 9.854, 19.931], [2.447, 4.95, 19.728], [4.309, 3.732, 11.798], [1.437, 5.714, 18.306], [7.144, 9.942, 16.491], [5.421, 7.511, 19.776], [5.998, 9.985, 15.188], [0.961, 0.648, 15.616], [8.672, 1.778, 14.862], [3.701, 1.875, 21.671], [10.028, 2.944, 15.473]]}, "structure_after_r2SCAN": {"cell_angstrom": [10.5, 10.5, 31.0], "elements": "Si O O Si O O O O O O O O O O Si O O O O Si O Si O Si O O O Si O O Si O Si Si O O O O O Si O O Si Si Si Si Si O O O O O O Si Si O O O Si Si Si Si O O O O O O Si Si O O O O O Hf O O Hf Hf O O O Hf Hf O Hf O Hf O O Hf O O O O O O O O O O Hf Hf O Hf O Hf Hf Hf O O Hf O O O O O O O O Hf O O O O O O Hf O O Hf O Hf Hf O Hf O Hf Hf Hf O O O O O Tc O Tc O O O O O O O Ga O Tc O Tc O O O Ga Ga O O O Ga O O", "tags": "0110000011001011011111110101001001100110111010111110011011000011000001101222211212122212221112222212212111211111211122111211212112221111222121221111111111111111111111111111", "positions_angstrom": [[5.218, 5.362, 8.233], [1.485, 7.189, 12.644], [8.335, 3.844, 9.634], [4.324, 3.213, 6.344], [1.137, 1.319, 6.16], [6.629, 0.207, 6.362], [0.399, 10.289, 8.314], [4.559, 6.758, 7.674], [0.398, 4.575, 9.791], [2.577, 1.827, 12.677], [2.836, 3.386, 5.702], [2.194, 7.564, 6.89], [0.984, 8.491, 10.234], [7.838, 1.337, 8.48], [0.991, 3.102, 9.427], [9.06, 6.387, 10.28], [4.456, 1.588, 6.473], [8.948, 9.004, 9.868], [5.639, 6.212, 12.089], [7.792, 1.333, 12.614], [5.396, 5.271, 9.796], [4.455, 9.744, 9.702], [3.741, 0.175, 10.833], [5.577, 9.988, 13.698], [0.028, 6.51, 5.742], [9.169, 0.893, 13.384], [10.154, 7.907, 7.895], [0.939, 8.512, 11.874], [5.563, 3.87, 5.468], [4.366, 4.037, 7.767], [2.745, 3.22, 11.918], [4.326, 9.26, 6.522], [7.028, 4.199, 6.17], [9.398, 5.067, 9.387], [9.867, 8.324, 12.176], [3.38, 8.829, 8.886], [7.637, 2.713, 6.378], [5.337, 8.614, 10.525], [8.927, 5.252, 19.8], [1.472, 2.885, 6.439], [3.274, 6.057, 11.224], [7.469, 7.897, 11.777], [5.895, 7.802, 11.834], [0.607, 7.782, 6.572], [2.431, 5.93, 12.602], [0.201, 0.11, 6.693], [8.834, 7.841, 11.015], [4.096, 10.591, 13.5], [7.538, 10.378, 18.17], [6.616, 0.2, 12.685], [5.36, 8.443, 13.208], [1.792, 2.91, 8.03], [9.182, 0.542, 6.381], [4.697, 5.25, 11.226], [8.576, 2.215, 9.658], [9.522, 5.233, 7.791], [8.013, 1.648, 11.045], [2.181, 2.882, 10.465], [10.381, 8.952, 9.127], [7.81, 1.194, 6.878], [5.103, 0.162, 6.914], [3.623, 8.076, 7.461], [10.213, 2.089, 9.536], [7.386, 2.61, 13.577], [5.194, 0.178, 8.522], [0.514, 9.245, 5.858], [6.644, 5.122, 7.465], [0.252, 3.848, 5.966], [9.777, 5.136, 6.204], [3.04, 0.314, 12.312], [1.878, 4.407, 12.665], [8.309, 4.967, 5.482], [0.303, 10.434, 21.696], [5.543, 9.065, 23.522], [5.544, 6.346, 23.338], [2.046, 7.6, 24.92], [2.045, 6.346, 23.338], [8.465, 1.383, 16.316], [9.009, 6.691, 21.186], [5.541, 2.345, 24.911], [5.362, 10.518, 19.737], [3.791, 1.052, 25.276], [3.789, 10.445, 21.702], [7.292, 10.182, 23.808], [0.293, 4.937, 23.826], [2.04, 3.82, 23.529], [3.779, 9.288, 20.061], [7.29, 3.492, 25.346], [9.04, 2.345, 24.914], [9.043, 3.823, 23.533], [5.697, 1.657, 16.842], [3.832, 3.941, 20.046], [0.548, 4.839, 17.986], [7.292, 8.746, 25.342], [2.036, 1.096, 23.325], [9.047, 6.351, 23.344], [9.04, 1.098, 23.325], [2.045, 9.067, 23.522], [5.482, 7.013, 15.758], [0.291, 3.491, 25.347], [5.541, 1.094, 23.324], [3.062, 6.324, 16.85], [3.793, 4.935, 23.818], [1.991, 1.43, 21.2], [0.189, 2.5, 21.347], [5.508, 6.642, 21.208], [3.794, 8.748, 25.341], [2.025, 6.559, 21.223], [7.224, 4.032, 20.044], [0.153, 3.943, 19.716], [9.0, 8.208, 19.674], [3.682, 7.774, 21.377], [5.544, 7.598, 24.921], [7.242, 7.742, 21.4], [0.337, 7.754, 21.39], [0.405, 5.184, 21.47], [7.29, 1.05, 25.281], [3.796, 6.303, 25.293], [8.834, 2.718, 19.389], [8.516, 8.831, 16.1], [2.248, 3.752, 16.091], [3.794, 10.183, 23.804], [7.25, 5.251, 21.71], [5.566, 2.756, 19.69], [7.294, 6.303, 25.298], [3.776, 5.204, 21.711], [9.044, 9.069, 23.53], [0.438, 9.296, 14.868], [9.037, 1.416, 21.278], [5.543, 3.819, 23.526], [0.301, 6.304, 25.301], [2.04, 2.345, 24.913], [0.259, 2.252, 17.794], [5.542, 1.384, 21.206], [7.139, 9.214, 19.885], [7.324, 2.541, 21.48], [0.295, 10.185, 23.806], [0.288, 1.05, 25.281], [9.046, 7.602, 24.926], [0.308, 9.246, 19.962], [7.293, 4.937, 23.823], [7.334, 10.457, 21.517], [3.791, 3.492, 25.342], [0.298, 8.748, 25.34], [0.154, 9.83, 17.614], [9.507, 10.812, 19.65], [0.879, 2.808, 16.211], [5.551, 5.271, 19.781], [5.561, 3.379, 17.013], [3.387, 6.055, 13.969], [5.434, 4.031, 15.483], [1.819, 7.896, 19.234], [1.78, 9.792, 12.37], [6.978, 4.04, 17.745], [3.309, 8.581, 15.341], [10.864, 7.205, 16.731], [9.036, 1.247, 18.131], [4.116, 3.838, 17.838], [10.219, 8.777, 16.3], [2.042, 2.937, 19.768], [3.843, 7.005, 15.456], [2.087, 10.457, 19.764], [2.5, 5.505, 19.57], [4.294, 3.777, 11.786], [1.582, 6.331, 18.11], [7.012, 10.688, 16.48], [5.484, 8.054, 19.599], [6.001, 9.969, 15.23], [1.256, 1.367, 15.462], [8.808, 2.182, 14.665], [3.797, 2.457, 21.486], [10.047, 3.476, 15.225]]}, "run_times": ["melt and quench of 2 cells with the learned potential PET-MAD, 64 runs (172 atoms): 3,094 to 6,171 s each on 4 vCPUs (AMD EPYC, Intel Xeon).", "r²SCAN relaxation, 128 runs (172 atoms): 133 to 1,219 s each on 16 vCPUs (AMD EPYC, Intel Xeon).", "HSE06 single point, 4 runs (172 atoms): 680 to 1,584 s each on 16 vCPUs (AMD EPYC, Intel Xeon)."]}